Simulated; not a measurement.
{"formula": "C14H12Co3N2O12", "space_group": "P-1", "property": "electric field gradients and quadrupole couplings", "method": {"name": "r²SCAN+rVV10", "program": "dft", "known_error": "In our tests on 74 crystals, none a known magnet or with a U, 83 quadrupole couplings lay typically 10% from the measured ones, but small ones can be far off, and in four salts with nearly degenerate d orbitals Fe's Mössbauer splittings were mostly 1.6 to 3 times too large."}, "notes": ["The gradients are for atoms at rest. Vzz is the tensor's principal value of largest size. A coupling is the size of eQVzz/h, for the isotope's tabulated quadrupole moment Q (Stone, IAEA, INDC(NDS)-0833, 2021). A site's number counts its element's sites in the structure's order.", "The gradients are those of the magnetic state, whose order, uneven filling of the orbitals or slight distortion can give a site a gradient or an asymmetry that the structure's symmetry forbids. Where it makes a site's atoms differ, the largest is given. An NQR line leaves out the hyperfine field of that order, which would split it.", "Our tests had no ²H, and no ¹⁴N in a molecule. Where water or a CH₃, NH₃ or NH₄ group turns, a measured coupling is an average, and can be far smaller.", "The remaining notes are on the crystal's structure and ground state.", "Without a U, the gap in r²SCAN+rVV10 of a compound with moments on an open d shell can be several times too narrow.", "r²SCAN+rVV10 can choose the wrong magnetic order, or give one to a crystal that really has none."], "caution": "Some of these results are doubtful; see the notes after them.", "values": {"sites": {"N": {"Vzz_1e21_V_per_m2": -6.93, "asymmetry": 0.17, "isotope": "14N", "quadrupole_coupling_size_MHz": 3.42, "highest_NQR_line_MHz": 2.72}, "H1": {"Vzz_1e21_V_per_m2": 2.85, "asymmetry": 0.08, "isotope": "2H", "quadrupole_coupling_size_MHz": 0.197, "highest_NQR_line_MHz": 0.152}, "H2": {"Vzz_1e21_V_per_m2": 4.27, "asymmetry": 0.03, "isotope": "2H", "quadrupole_coupling_size_MHz": 0.295, "highest_NQR_line_MHz": 0.223}, "H3": {"Vzz_1e21_V_per_m2": 3.31, "asymmetry": 0.11, "isotope": "2H", "quadrupole_coupling_size_MHz": 0.229, "highest_NQR_line_MHz": 0.178}, "H4": {"Vzz_1e21_V_per_m2": 3.19, "asymmetry": 0.13, "isotope": "2H", "quadrupole_coupling_size_MHz": 0.221, "highest_NQR_line_MHz": 0.172}, "H5": {"Vzz_1e21_V_per_m2": 2.93, "asymmetry": 0.07, "isotope": "2H", "quadrupole_coupling_size_MHz": 0.202, "highest_NQR_line_MHz": 0.155}, "H6": {"Vzz_1e21_V_per_m2": 2.72, "asymmetry": 0.1, "isotope": "2H", "quadrupole_coupling_size_MHz": 0.188, "highest_NQR_line_MHz": 0.146}, "Co1": {"Vzz_1e21_V_per_m2": -9.71, "asymmetry": 0.92, "Vzz_axis": "at 87° to its shortest bond (to O)", "isotope": "59Co", "quadrupole_coupling_size_MHz": 98.6, "highest_NQR_line_MHz": 19.2}, "Co2": {"Vzz_1e21_V_per_m2": -11.3, "asymmetry": 0.44, "Vzz_axis": "at 89° to its shortest bond (to O)", "isotope": "59Co", "quadrupole_coupling_size_MHz": 115, "highest_NQR_line_MHz": 24.1}, "C1": {"Vzz_1e21_V_per_m2": 3.04, "asymmetry": 0.71}, "C2": {"Vzz_1e21_V_per_m2": 3.46, "asymmetry": 0.33}, "C3": {"Vzz_1e21_V_per_m2": 2.23, "asymmetry": 0.29}, "C4": {"Vzz_1e21_V_per_m2": 3.6, "asymmetry": 0.25}, "C5": {"Vzz_1e21_V_per_m2": 3.38, "asymmetry": 0.81}, "C6": {"Vzz_1e21_V_per_m2": 3.44, "asymmetry": 0.19}, "C7": {"Vzz_1e21_V_per_m2": 2.78, "asymmetry": 0.13}, "O1": {"Vzz_1e21_V_per_m2": -13.2, "asymmetry": 0.6, "isotope": "17O", "quadrupole_coupling_size_MHz": 8.16, "highest_NQR_line_MHz": 2.31}, "O2": {"Vzz_1e21_V_per_m2": 10.6, "asymmetry": 0.33, "isotope": "17O", "quadrupole_coupling_size_MHz": 6.57, "highest_NQR_line_MHz": 1.93}, "O3": {"Vzz_1e21_V_per_m2": -10.7, "asymmetry": 0.86, "isotope": "17O", "quadrupole_coupling_size_MHz": 6.59, "highest_NQR_line_MHz": 1.79}, "O4": {"Vzz_1e21_V_per_m2": -11.3, "asymmetry": 0.83, "isotope": "17O", "quadrupole_coupling_size_MHz": 7.02, "highest_NQR_line_MHz": 1.91}, "O5": {"Vzz_1e21_V_per_m2": -12.2, "asymmetry": 0.54, "isotope": "17O", "quadrupole_coupling_size_MHz": 7.53, "highest_NQR_line_MHz": 2.15}, "O6": {"Vzz_1e21_V_per_m2": -13.6, "asymmetry": 0.51, "isotope": "17O", "quadrupole_coupling_size_MHz": 8.43, "highest_NQR_line_MHz": 2.42}}}, "structure": {"cell": {"a": 6.525, "b": 6.689, "c": 9.831, "alpha": 76.8, "beta": 72.05, "gamma": 77.14}, "sites": [["N", "2i", 0.2012, 0.6897, 0.643], ["H", "2i", 0.045, 0.3135, 0.4457], ["H", "2i", 0.2456, 0.6763, 0.9573], ["H", "2i", 0.2584, 0.1523, 0.1644], ["H", "2i", 0.3324, 0.3125, 0.0313], ["H", "2i", 0.2983, 0.2017, 0.5399], ["H", "2i", 0.4695, 0.6985, 0.7104], ["Co", "1a", 0, 0, 0], ["Co", "2i", 0.0381, 0.5267, 0.8409], ["C", "2i", 0.1199, 0.7169, 0.5293], ["C", "2i", 0.1382, 0.781, 0.2665], ["C", "2i", 0.2389, 0.7694, 0.3862], ["C", "2i", 0.3903, 0.1839, 0.7904], ["C", "2i", 0.4064, 0.7221, 0.6171], ["C", "2i", 0.4543, 0.7982, 0.3593], ["C", "2i", 0.4648, 0.2219, 0.5221], ["O", "2i", 0.0179, 0.649, 0.2857], ["O", "2i", 0.0893, 0.6873, 0.9762], ["O", "2i", 0.1782, 0.9232, 0.1569], ["O", "2i", 0.2791, 0.2989, 0.138], ["O", "2i", 0.2952, 0.0299, 0.8393], ["O", "2i", 0.3587, 0.342, 0.8497]], "relaxed_in": "r²SCAN+rVV10", "starting_structure": "a measured one from the Crystallography Open Database"}, "ground_state": {"method": "r²SCAN+rVV10", "program": "dft", "energy_above_hull_meV_per_atom": 161, "magnetic_order": "ferrimagnetic", "kind_of_order_is_decided_in_this_method": false}, "notes_on_the_results": {"notes": ["By Löwdin's projections, Co1's d orbitals hold 7.25 electrons, and dxy + dx²−y² − (dxz + dyz)/2 − dz² is −0.38, with z along the axis of Vzz; Co2's d orbitals hold 7.27 electrons, and dxy + dx²−y² − (dxz + dyz)/2 − dz² is −0.45, with z along the axis of Vzz. These counts move charge from anions to cations, so they compare only between sites with like neighbours, and to about 0.03 electron. A positive imbalance makes Vzz more positive, but uneven p orbitals, which aren't counted, often outweigh it.", "Where the asymmetry is near 1, Vzz's sign and axis say little.", "The remaining notes are on the crystal's structure and ground state.", "The magnetic order is undecided, since the lowest states are too close to rank with confidence."]}, "run_times": {"this_property": ["r²SCAN+rVV10 single point with electric field gradients (43 atoms, 120 k-points, spin-polarised): 2.6 min on 16 vCPUs (AMD EPYC).", "r²SCAN+rVV10 single point (43 atoms, 120 k-points, spin-polarised): 2.8 min on 16 vCPUs (AMD EPYC).", "Together these used 86 vCPU-minutes."]}}